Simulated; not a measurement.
{"formula": "Lu4NiGa12", "space_group": "Im-3m", "property": "relaxed structure and formation energy", "method": {"name": "r²SCAN", "program": "dft", "known_error": "On alloys and other crystals with few anions or none in our tests, it missed measured formation enthalpies by 0.05 eV per atom and volumes by 1.5% on average. Its competing phases and elements may have used any of our builds. Put on one zero, their energies agreed within 0.13 meV per atom in nine of ten, but about one magnetic run in fifty ended in another state."}, "notes": ["A learned potential took the relaxation's first steps, and DFT finished it. No distortion of lower symmetry was looked for, except any that an order of spins or orbitals brings, so the crystal may be unstable against one.", "The hull is built from a list of measured and predicted phases of these elements, in the same method. Most of those were relaxed by a learned potential and then loosely by DFT, which in a few left the potential's cell as it was.", "In our tests the cohesive energies of 22 transition metals missed by 0.4 eV per atom on average, and a compound carries its elements' errors in proportion.", "The states at the Fermi level are averaged over about 0.1 eV.", "A label such as Ga1 counts that element's sites, in the structure's order.", "The formation energy is relative to hcp Lu (ferromagnetic in r²SCAN, unlike the real metal; the moments lower that metal by about 25 meV per Lu atom), ferromagnetic fcc Ni and α-Ga.", "Our list of phases has no other structure of this formula, so none was compared."], "structure": {"cell": {"a": 8.391}, "sites": [["Lu", "8c", 0.25, 0.25, 0.25], ["Ni", "2a", 0, 0, 0], ["Ga", "12d", 0.25, 0, 0.5], ["Ga", "12e", 0.2872, 0, 0]], "relaxed_in": "r²SCAN", "before_relaxation": {"source": "a calculated one from the Materials Project", "space_group": "Im-3m", "cell": {"a": 8.393}, "sites": [["Lu", "8c", 0.25, 0.25, 0.25], ["Ni", "2a", 0, 0, 0], ["Ga", "12d", 0.25, 0, 0.5], ["Ga", "12e", 0.2878, 0, 0]]}}, "values": {"formation_energy_eV_per_atom": -0.54, "energy_above_hull_meV_per_atom": 0, "cohesive_energy_eV_per_atom": 3.84, "band_gap_eV": 0.0, "states_at_fermi_level_per_eV_per_atom": 0.16, "unenhanced_sommerfeld_coefficient_mJ_per_K2_per_mol_of_atoms": 0.38, "density_g_per_cm3": 8.97, "volume_Å3_per_atom": 17.38, "magnetic_order": "none", "dimensions_of_bonding": 3, "is_polar": false, "nearest_neighbours_Å": {"Ni–Ga": 2.41, "Ga–Ga": 2.75, "Lu–Ga": 2.97}, "neighbours": {"Lu": "12 Ga (6 at 2.97 and 6 at 2.98 Å) [cuboctahedron]", "Ni": "6 Ga at 2.41 Å [octahedron]", "Ga1": "8 Ga (4 at 2.75 and 4 at 2.97 Å) and 4 Lu at 2.97 Å [cuboctahedron]", "Ga2": "1 Ni at 2.41 Å, 4 Ga at 2.75 Å and 4 Lu at 2.98 Å"}, "shortest_distances_of_other_pairs_Å": {"Lu–Ni": 3.63}, "lowest_mixture_of_other_formulas": [{"formula": "Lu2NiGa8", "space_group": "P4/mmm", "share_of_atoms": 0.647, "formation_energy_eV_per_atom": -0.479, "structure_is_by_analogy": true}, {"formula": "LuGa2", "space_group": "P6/mmm", "share_of_atoms": 0.353, "formation_energy_eV_per_atom": -0.636, "structure_is_by_analogy": true}], "energy_above_that_mixture_meV_per_atom": -6}, "notes_on_the_results": {"notes": ["The relaxed crystal is itself among the listed phases, one from the Materials Project, and the Materials Project or the COD lists a sample in its space group.", "No moments survive from a start with parallel spins.", "It has no gap, as the valence and conduction bands overlap, by at least 0.66 eV."]}, "run_times": {"relaxation_and_ground_state": ["r²SCAN single point, 4 runs (17 atoms): from 10 s (5×5×5 k-mesh, light settings) to 19 s (32 k-points, spin-polarised) on 4 vCPUs (AMD EPYC), summing to 61 s.", "r²SCAN relaxation (17 atoms, 5×5×5 k-mesh, 5 steps): 9 s on 16 vCPUs (AMD EPYC).", "r²SCAN single point with band energies, 2 runs (17 atoms, 6×6×6 k-mesh): 13 s (bands at 47 k-points) and 13 s (bands at 107 k-points) on 16 vCPUs (AMD EPYC).", "r²SCAN single point with band energies (17 atoms, 6×6×6 k-mesh, bands at 4 k-points): 16 s on 4 vCPUs (AMD EPYC).", "Together these used 14 vCPU-minutes."]}}